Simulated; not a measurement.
{"material": "amorphous Hf₂P₂O₉ on GaSb", "family": "amorphous insulators on silicon, germanium and other cubic channels", "design": {"channel": "GaSb", "host": "Hf", "guest": "P", "share": 0.5, "nitrogen": 0}, "what": "band alignment of amorphous Hf₂P₂O₉ and GaSb(001), as the mean of 10 stacks", "method": "A stack is periodic, with two abrupt interfaces on GaSb(001), and has no native oxide, interlayer, hydrogen or fixed charge. Both of the channel's faces end in Ga. The insulator has just enough extra anions to take the electrons of the faces' cut bonds. The insulator was melted and quenched between the faces by the learned potential PET-MAD, with every mass set to 25 u, under restraints that keep the channel whole, its back bonds free of anions, the anions apart and the film unpolarised. Then r²SCAN relaxed it for up to about eight steps at one k-point, with the channel's inner planes held, and lined up the two sides by the potentials at their atoms. The insulator's edges are medians over 6 cells of the glass alone, which PET-MAD quenched and r²SCAN relaxed. They are from PBE0 with 1/ε∞ of exact exchange, in one snapshot of PET-MAD's zero-point and 300 K vibrations. The channel's edges are HSE06's at r²SCAN's lattice, with the valence edge raised as spin–orbit coupling raises r²SCAN's. The code is our DFT code, but for the channel's lattice and spin–orbit shift and the glass's ε∞, which are VASP's. The optical permittivity is from r²SCAN in VASP.", "check_against_measurements": {"summary": "This method failed its check, against internal photoemission from one group on 12 channels and photoemission from seven groups on silicon. Between channels, a change in the insulator's conduction edge over the channel's valence edge was 0.68 eV off (root mean square), where 0.5 was allowed and predicting no change gives 0.70. A change of insulator was 0.69 eV off for electrons, against 0.64, and 0.87 for holes, against 0.92. Without silica, both were about twice as far off as predicting no change. Against internal photoemission, the conduction edges of insulators other than silica lay 0.5 eV too low on silicon, on average, and 0.5 eV too high on germanium. Barriers for holes were 0.7 eV too high on average, and Al₂O₃'s and HfO₂'s on silicon 0.9 to 2.3 eV too high. Nine of the alloy channels weren't compared, SiGe among them. The channel's gap, which the barrier for electrons subtracts, is unchecked, as are the density, the permittivity and the bonds.", "properties": {}}, "caveats": ["The potential feels no long-range field, and it sets where the ions near the interface end up, and so the interface's dipole. Melting eight pairs again in r²SCAN moved their mean barriers by up to 0.7 eV, and the standard errors leave that out.", "A stack has a gap if r²SCAN gives it over 0.3 eV at its one k-point. The others are averaged in, and the mean is unsound if they are the majority.", "By our own rule, a cell is partly crystallised if its cations' strongest Bragg peak is over half a perfect crystal's. Glassy ones have 0.15 to 0.4 of it, and some lie between.", "The hybrid's gaps of these glasses can miss those of real films by about 2 eV either way. Silica's is 9.9 eV against a measured 8.9 (Afanas'ev and Stesmans, 2000)."], "percent_of_stacks_with_a_gap": 80.0, "channel_gap_ev": 0.516, "values": {"electron_barrier_ev": 3.108, "hole_barrier_ev": 4.695, "insulator_gap_ev": 8.32, "density_g_cm3": 4.495, "optical_permittivity": 2.609}, "standard_errors_of_sampling": {"electron_barrier_ev": 0.141, "hole_barrier_ev": 0.152, "insulator_gap_ev": 0.114, "density_g_cm3": 0.117, "optical_permittivity": 0.049}, "standard_deviation_between_stacks_ev": 0.413, "with_the_glass_edges_from": {"r2scan": {"electron_barrier_ev": 2.04, "hole_barrier_ev": 2.74}, "hse06": {"electron_barrier_ev": 2.407, "hole_barrier_ev": 3.505}, "dielectric_dependent_pbe0_at_rest": {"electron_barrier_ev": 3.254, "hole_barrier_ev": 4.762}}, "partly_crystallised_but_counted_with_the_rest": {"stacks": "0 of 10", "cells_of_the_glass": "0 of 6"}, "definitions": "The barrier for holes is the channel's valence edge less the insulator's, and that for electrons is the insulator's conduction edge less the channel's. By our own rule, the glass's valence edge passes over one filled level for every 20 anions, which in oxides usually puts it 0.2 to 0.7 eV under the highest, and with nitrogen can put it further. Its conduction edge passes over up to as many empty levels that are spread over fewer than ten atoms.", "run_times": ["r²SCAN and HSE06 on the channel's crystal in our DFT code (8 atoms): 64 s on 16 vCPUs (AMD EPYC).", "melt, quench and vibrations of the glass with PET-MAD, 6 runs (104 atoms): 1,494 to 1,848 s each on 4 vCPUs (AMD EPYC).", "r²SCAN relaxation of the glass in our DFT code, 6 runs (104 atoms): 165 to 645 s each on 16 vCPUs (AMD EPYC, Intel Xeon).", "levels of the glass in our DFT code, once with HSE06 and twice with dielectric-dependent PBE0, 6 runs (104 atoms): 415 to 674 s each on 16 vCPUs (AMD EPYC, Intel Xeon).", "melt and quench of the insulator on the channel with PET-MAD, 10 runs (256 atoms): 584 to 1,584 s each on 16 vCPUs (AMD EPYC, Intel Xeon).", "r²SCAN relaxation of the stack in our DFT code, 10 runs (256 atoms): 396 to 1,062 s each on 16 vCPUs (AMD EPYC, Intel Xeon)."]}